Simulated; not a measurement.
{"formula": "In2Te3", "space_group": "Imm2", "property": "orbital make-up of the electronic states", "method": {"name": "r²SCAN+rVV10, with Löwdin's projections of the states", "program": "our DFT code", "known_error": "In our tests on 61 crystals, our DFT code and VASP agreed within 0.05 eV on a centre and 1 point on a share nine times in ten, but another choice of orbitals often changes a share by 10 to 60% of itself, and typically moves a centre by 0.1 eV, or by 0.3 for an early metal's d and 0.7 for a metal's p."}, "notes": ["Our DFT code projects the states on free atoms' orbitals, made orthogonal by Löwdin's method, and our own script averages over energy, so counts and shares are approximate.", "A shell's centre is the mean energy of the middle 80% of its filled states, over all its element's atoms, and its marks are the means around their 10% and 90% points. Its count includes its share of the bonds, so a formally empty shell has one too.", "Energies are from the valence-band top, and states are counted down to −17 eV. A shell may have gaps between its marks, so its centre is a mean and needn't be a level. Weight in a distant band can pull a mark far out, and the centre too.", "The shares of the highest filled and the lowest empty state are means over any states that are degenerate with them. Those within 0.3 eV can differ, since a flatter band nearby can outweigh that state.", "The rest of the states lies in shells that aren't named, such as most elements' outer s, or in no orbital, as between the atoms.", "These states are calculated without spin–orbit coupling, which would split In 5p and Te 5p.", "The remaining notes are on the crystal's structure and ground state.", "Without spin–orbit coupling, a narrow gap in r²SCAN+rVV10 of a compound of Sb, Te, Hg or Tl can be too wide as well as too narrow."], "caution": "The crystal's structure or ground state is in some doubt; see the notes after the results.", "structure": {"cell": {"a": 4.377, "b": 13.178, "c": 6.247}, "sites": [["In", "4d", 0, 0.16, 0], ["Te", "2a", 0, 0, 0.2784], ["Te", "4d", 0, 0.3502, 0.2085]], "relaxed_in": "r²SCAN+rVV10", "starting_structure": "a calculated one from the Materials Project"}, "values": {"filled_shells": {"In 5s": {"electrons_per_atom": 1.1, "centre_eV": -6.44, "lower_mark_eV": -11.6, "upper_mark_eV": -4.2}, "In 5p": {"electrons_per_atom": 1.7, "centre_eV": null, "lower_mark_eV": null, "upper_mark_eV": -1.8}, "Te 5s": {"electrons_per_atom": 1.7, "centre_eV": -11.22, "lower_mark_eV": -12.2, "upper_mark_eV": -7.2}, "Te 5p": {"electrons_per_atom": 4.3, "centre_eV": -2.7, "lower_mark_eV": -5.5, "upper_mark_eV": -1.0}}, "shares_within_0.3_eV_of_the_valence_band_top_percent": {"Te 5p": 96, "In 5p": 2, "the rest": 1}, "shares_within_0.3_eV_of_the_conduction_band_bottom_percent": {"In 5s": 40, "Te 5p": 37, "Te 5s": 11, "In 5p": 10, "the rest": 3}, "shares_of_the_highest_filled_state_percent": {"Te 5p": 99, "the rest": 1}, "shares_of_the_lowest_empty_state_percent": {"In 5s": 45, "Te 5p": 36, "Te 5s": 14, "In 5p": 3, "the rest": 2}}, "ground_state": {"method": "r²SCAN+rVV10", "program": "our DFT code", "energy_above_hull_meV_per_atom": 9, "magnetic_order": "none"}, "notes_on_the_results": {"notes": ["Part of In 5p lies far down, among the s bands, which pull its lower mark down to −11.5 eV, and can pull its centre too, which comes out at −4.78 eV, so neither is given as a value.", "The remaining notes are on the crystal's structure and ground state.", "The crystal lies 9 meV per atom above another structure of this formula, one from our own calculations in space group Cc."]}, "run_times": {"this_property": ["Our DFT code, r²SCAN+rVV10 single point with density of states (5 atoms, 7×7×7 k-mesh, 14×14×14 k-mesh for the density of states): 26 s on 16 vCPUs (AMD EPYC)."]}}